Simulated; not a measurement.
{"formula": "Na2Sr(CO3)2", "space_group": "R-3", "property": "band gap", "method": {"name": "HSE06, without phonons or spin–orbit coupling, but for the values that name the coupling", "program": "dft"}, "notes": ["HSE06's band edges were sought on its k-mesh, at points where the ground state's bands lie at or near their edges, and where its own levels pointed to a narrower gap. So a place that symmetry doesn't fix is usually taken from those bands, and is only rough.", "Coordinates of k are in the reciprocal axes of the conventional cell."], "values": {"band_gap_eV": 6.14, "gap_type": "indirect", "valence_top_at": "zone-boundary point k = (0.5, 0, 0.5)", "conduction_bottom_at": "Γ", "least_direct_gap_eV": 6.56, "least_direct_gap_at": "near k = (0, 0.03, 0.15)", "band_gap_with_spin_orbit_eV": 6.14}, "structure": {"cell": {"a": 5.106, "c": 18.775}, "sites": [["Na", "6c", 0, 0, 0.1847], ["Sr", "3a", 0, 0, 0], ["C", "6c", 0, 0, 0.4232], ["O", "18f", 0.0327, 0.2673, 0.5768]], "relaxed_in": "r²SCAN", "starting_structure": "a calculated one, made by putting other elements into a structure from the Materials Project or the Crystallography Open Database and relaxing it with the learned potential PET-OMat"}, "ground_state": {"method": "r²SCAN", "program": "dft", "energy_above_hull_meV_per_atom": 37, "band_gap_eV": 4.91, "magnetic_order": "none"}, "notes_on_the_results": {"notes": ["Spin–orbit coupling doesn't change the gap in r²SCAN on this structure, and so is taken not to change HSE06's."], "on_the_method": {"known_error": "In our tests on 19 crystals other than halides to which it gave over 6 eV, HSE06 missed the measured gap, mostly an edge of absorption, by 0.65 eV on average, and was usually too narrow."}}, "run_times": {"this_property": ["HSE06 single point with band energies (11 atoms, 49 k-points, bands at 4 k-points): 5 s on 16 vCPUs (AMD EPYC).", "r²SCAN+SOC single point with band energies (11 atoms, 81 k-points, with a search for the band edges over many further k-points): 9 s on 16 vCPUs (Intel Xeon).", "Together these used 3.7 vCPU-minutes.", "Of these, the runs added for a study of the band edges with spin–orbit coupling (methods run: r²SCAN+SOC) used 2.4 vCPU-minutes.", "A calculation may also rest on runs that weren't added for it."]}}